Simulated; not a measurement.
{"material": "amorphous La₀.₅Ti₀.₅O₁.₀₇N₀.₄₆ on GaN", "family": "amorphous insulators on GaN and silicon carbide", "design": {"channel": "GaN", "host": "La", "guest": "Ti", "share": 0.5, "nitrogen": 0.3}, "what": "one cell of amorphous La₀.₅Ti₀.₅O₁.₀₇N₀.₄₆", "formula": "La20Ti20N18O43", "method": "Quenched from the melt with the learned potential PET-MAD, which also gave the vibrations, and relaxed with its cell in r²SCAN (our DFT code). The gap with vibrations is from one snapshot, so its difference from the gap at rest is noisy. A gap is at Γ. It passes over one filled level for every 20 anions, and up to as many empty ones that are spread over fewer than ten atoms. The optical permittivity is from r²SCAN in VASP.", "check_against_measurements": {"summary": "Barriers for holes were compared with 18 photoemission values from three groups, mostly of simple oxides on GaN. A change of insulator within one group's values was 0.63 eV off, against 1.03 eV for predicting no change, but among the metal oxides alone it was hardly better than predicting no change. Barriers for electrons failed the same check (1.6 eV off, no better than no change), and oxynitrides, the interface's own dipole and the other properties are unchecked.", "properties": {"barrier for holes": {"bar": "missed, with an error in a change of 0.63 eV, where 0.5 was allowed and predicting no change gives 1.03", "least_change_taken_as_resolved": "0.65 eV"}}, "failed": {"barrier for electrons": "an error in a change of 1.63 eV, against a bar of 0.50 and 1.60 for predicting no change"}}, "known_limit": "Against 12 measured cases on GaN and SiC, ten of this method's conduction edges were within about 0.8 eV, as often high as low. MgO's was about 3 eV too low, and that of an oxide of Al and Ti 1.5 eV too high. So a change in the barrier for electrons between insulators was no better than predicting none.", "caveats": ["By our own rule, a cell is partly crystallised if its cations' strongest Bragg peak is over half a perfect crystal's. Glassy ones have 0.15 to 0.4 of it, and some lie between.", "The hybrid's gaps of these glasses can miss those of real films by about 2 eV either way. Silica's is 9.9 eV against a measured 8.9 (Afanas'ev and Stesmans, 2000), and MgO's barriers on GaN are 2.3 eV for holes and 0.1 for electrons, against a measured 1.2 and 2.8 (Supardan and colleagues, 2019)."], "quench_ps": 13.8, "partly_crystallised": false, "density_g_cm3": 5.048, "optical_permittivity_zz": 5.152, "gap_ev": {"r2scan": 2.609, "hse06": 3.522, "dielectric_dependent_pbe0": 3.818, "dielectric_dependent_pbe0_with_vibrations": 3.822}, "cations": {"La": {"anions_around": 6.75, "median_bond_angstrom": 2.519}, "Ti": {"anions_around": 4.75, "median_bond_angstrom": 1.91}}, "largest_force_left_ev_angstrom": 0.031, "structure_from_learned_potential": {"lattice_angstrom": [[11.604, 0.0, 0.0], [0.0, 11.604, 0.0], [0.0, 0.0, 11.604]], "sites_fractional": [["La", 0.2423, 0.4609, 0.3012], ["Ti", 0.8262, 0.4776, 0.1073], ["Ti", 0.436, 0.7241, 0.3393], ["N", 0.9036, 0.3303, 0.844], ["Ti", 0.8886, 0.4977, 0.8512], ["O", 0.7253, 0.3724, 0.0408], ["N", 0.3619, 0.5997, 0.4171], ["La", 0.0571, 0.2481, 0.1097], ["O", 0.9843, 0.8702, 0.5129], ["Ti", 0.4944, 0.5988, 0.539], ["O", 0.7079, 0.0499, 0.3378], ["La", 0.9454, 0.9928, 0.9999], ["O", 0.7275, 0.3849, 0.3837], ["N", 0.4969, 0.3195, 0.2872], ["N", 0.5837, 0.6112, 0.3936], ["La", 0.0595, 0.1903, 0.4422], ["O", 0.7614, 0.5417, 0.7622], ["La", 0.8569, 0.7264, 0.6085], ["La", 0.1895, 0.7034, 0.4994], ["La", 0.3784, 0.1076, 0.6667], ["Ti", 0.3387, 0.9396, 0.4176], ["Ti", 0.7868, 0.2593, 0.9443], ["O", 0.9279, 0.0747, 0.8027], ["O", 0.3663, 0.1337, 0.1311], ["O", 0.7189, 0.836, 0.2285], ["O", 0.4468, 0.3273, 0.0064], ["O", 0.3743, 0.5301, 0.1337], ["Ti", 0.4614, 0.2189, 0.4218], ["La", 0.1337, 0.7992, 0.1988], ["O", 0.2388, 0.7724, 0.0453], ["Ti", 0.3516, 0.5946, 0.7484], ["Ti", 0.2462, 0.1011, 0.2479], ["La", 0.5983, 0.9412, 0.8727], ["O", 0.7536, 0.9305, 0.9831], ["Ti", 0.5755, 0.8488, 0.5706], ["N", 0.2971, 0.8223, 0.3231], ["La", 0.1047, 0.7105, 0.8853], ["La", 0.272, 0.9945, 0.9766], ["O", 0.0833, 0.2127, 0.6654], ["La", 0.074, 0.4322, 0.633], ["O", 0.5217, 0.7387, 0.2046], ["N", 0.6141, 0.7214, 0.895], ["La", 0.5558, 0.9555, 0.2128], ["O", 0.184, 0.2435, 0.2727], ["O", 0.4455, 0.0976, 0.8706], ["N", 0.2771, 0.491, 0.6488], ["O", 0.275, 0.9061, 0.5561], ["Ti", 0.4021, 0.3888, 0.6258], ["Ti", 0.6226, 0.6267, 0.768], ["O", 0.6607, 0.2068, 0.8519], ["N", 0.4943, 0.8573, 0.4261], ["N", 0.8963, 0.5692, 0.9944], ["O", 0.3805, 0.7063, 0.6209], ["O", 0.356, 0.7561, 0.8367], ["Ti", 0.3227, 0.4441, 0.0205], ["O", 0.1936, 0.3996, 0.0867], ["O", 0.9417, 0.1334, 0.2978], ["Ti", 0.6921, 0.6908, 0.2992], ["La", 0.0525, 0.9412, 0.6939], ["N", 0.4395, 0.2881, 0.7445], ["N", 0.5273, 0.4249, 0.5167], ["O", 0.2989, 0.5472, 0.9028], ["O", 0.8131, 0.1685, 0.5312], ["N", 0.8635, 0.1784, 0.0501], ["O", 0.1743, 0.765, 0.7028], ["O", 0.4807, 0.9218, 0.6861], ["O", 0.3419, 0.2653, 0.52], ["Ti", 0.5859, 0.4458, 0.3672], ["N", 0.4923, 0.5285, 0.724], ["La", 0.7258, 0.3366, 0.6048], ["La", 0.7799, 0.7441, 0.0405], ["O", 0.1156, 0.6166, 0.307], ["La", 0.8755, 0.9116, 0.3425], ["N", 0.7155, 0.9227, 0.5587], ["La", 0.7743, 0.2223, 0.2418], ["O", 0.4717, 0.9097, 0.0278], ["O", 0.6033, 0.1519, 0.1291], ["O", 0.4129, 0.0808, 0.3451], ["Ti", 0.6968, 0.0711, 0.497], ["O", 0.8194, 0.7081, 0.3964], ["O", 0.9207, 0.3911, 0.2026], ["Ti", 0.4798, 0.2392, 0.1445], ["O", 0.0158, 0.5516, 0.7853], ["O", 0.944, 0.8445, 0.1494], ["O", 0.0968, 0.9052, 0.908], ["N", 0.5616, 0.1597, 0.5285], ["Ti", 0.5065, 0.2395, 0.8755], ["O", 0.019, 0.6116, 0.5406], ["N", 0.6226, 0.6985, 0.6199], ["La", 0.9292, 0.5174, 0.3812], ["O", 0.1996, 0.045, 0.3942], ["N", 0.7488, 0.5861, 0.1944], ["La", 0.4333, 0.7061, 0.0229], ["O", 0.1089, 0.171, 0.9249], ["O", 0.8847, 0.4202, 0.5601], ["N", 0.1516, 0.0321, 0.144], ["Ti", 0.0106, 0.2028, 0.8071], ["O", 0.0922, 0.3913, 0.4307], ["O", 0.9389, 0.7985, 0.7701], ["Ti", 0.3233, 0.8394, 0.7094], ["O", 0.2627, 0.9794, 0.7664]]}, "structure_after_r2scan": {"lattice_angstrom": [[11.394, 0.434, -0.498], [0.434, 11.519, -0.288], [-0.498, -0.288, 11.764]], "sites_fractional": [["La", 0.2712, 0.4298, 0.3659], ["Ti", 0.7751, 0.4571, 0.0809], ["Ti", 0.4164, 0.7285, 0.3404], ["N", 0.8718, 0.3223, 0.8033], ["Ti", 0.8901, 0.4846, 0.8378], ["O", 0.6741, 0.3601, 0.9847], ["N", 0.3616, 0.6098, 0.4266], ["La", 0.0557, 0.3166, 0.0771], ["O", 0.9877, 0.8477, 0.506], ["Ti", 0.4977, 0.6038, 0.534], ["O", 0.7082, 0.0437, 0.3435], ["La", 0.9574, 0.0017, 0.0251], ["O", 0.7317, 0.3666, 0.3767], ["N", 0.4789, 0.3123, 0.3092], ["N", 0.5823, 0.6023, 0.3874], ["La", 0.0306, 0.1741, 0.4582], ["O", 0.7809, 0.5465, 0.7264], ["La", 0.8435, 0.719, 0.5886], ["La", 0.1735, 0.7114, 0.5017], ["La", 0.3349, 0.1378, 0.7015], ["Ti", 0.3073, 0.9474, 0.4187], ["Ti", 0.778, 0.2459, 0.9153], ["O", 0.9487, 0.087, 0.8243], ["O", 0.3718, 0.0915, 0.1615], ["O", 0.7216, 0.8215, 0.2229], ["O", 0.4101, 0.3317, 0.0319], ["O", 0.3624, 0.5628, 0.1404], ["Ti", 0.4775, 0.2117, 0.4484], ["La", 0.157, 0.697, 0.175], ["O", 0.2611, 0.7795, 0.043], ["Ti", 0.3619, 0.6157, 0.7446], ["Ti", 0.2287, 0.1326, 0.2259], ["La", 0.596, 0.9505, 0.8887], ["O", 0.7688, 0.9315, 0.9982], ["Ti", 0.5637, 0.8641, 0.5782], ["N", 0.2638, 0.8178, 0.3257], ["La", 0.1149, 0.705, 0.8734], ["La", 0.2778, 0.9743, 0.9835], ["O", 0.1059, 0.1985, 0.6652], ["La", 0.0995, 0.4267, 0.6359], ["O", 0.5124, 0.7527, 0.2206], ["N", 0.6376, 0.7273, 0.8914], ["La", 0.5457, 0.9579, 0.2334], ["O", 0.2411, 0.2915, 0.2054], ["O", 0.426, 0.115, 0.895], ["N", 0.2957, 0.5002, 0.6439], ["O", 0.2488, 0.9273, 0.5545], ["Ti", 0.4346, 0.3986, 0.6504], ["Ti", 0.6395, 0.6359, 0.762], ["O", 0.6515, 0.155, 0.8723], ["N", 0.4693, 0.8527, 0.4365], ["N", 0.8718, 0.5277, 0.9904], ["O", 0.3799, 0.7187, 0.6236], ["O", 0.3801, 0.787, 0.8398], ["Ti", 0.3071, 0.4772, 0.0232], ["O", 0.1548, 0.5001, 0.0467], ["O", 0.9267, 0.0935, 0.2921], ["Ti", 0.6746, 0.678, 0.2812], ["La", 0.0335, 0.9362, 0.7024], ["N", 0.4478, 0.3027, 0.777], ["N", 0.5429, 0.4323, 0.5264], ["O", 0.3217, 0.5688, 0.8992], ["O", 0.8583, 0.1286, 0.5515], ["N", 0.8702, 0.2041, 0.0373], ["O", 0.1845, 0.7632, 0.7079], ["O", 0.4671, 0.9472, 0.6895], ["O", 0.3622, 0.2769, 0.5421], ["Ti", 0.5844, 0.4355, 0.3751], ["N", 0.5078, 0.5399, 0.7322], ["La", 0.754, 0.3295, 0.6001], ["La", 0.7968, 0.7393, 0.0454], ["O", 0.1148, 0.5769, 0.3211], ["La", 0.8905, 0.8908, 0.3266], ["N", 0.7114, 0.9148, 0.5629], ["La", 0.7691, 0.2071, 0.2254], ["O", 0.4892, 0.9055, 0.0389], ["O", 0.578, 0.1664, 0.1303], ["O", 0.4218, 0.076, 0.3921], ["Ti", 0.7216, 0.0605, 0.503], ["O", 0.8191, 0.6762, 0.3767], ["O", 0.882, 0.3884, 0.1924], ["Ti", 0.4403, 0.2393, 0.1632], ["O", 0.0322, 0.5205, 0.8026], ["O", 0.9751, 0.8135, 0.1511], ["O", 0.0894, 0.9011, 0.9107], ["N", 0.6093, 0.1781, 0.5443], ["Ti", 0.5092, 0.2446, 0.911], ["O", 0.0222, 0.5894, 0.545], ["N", 0.6175, 0.7126, 0.6211], ["La", 0.9377, 0.4922, 0.3733], ["O", 0.1912, 0.0705, 0.3642], ["N", 0.6971, 0.584, 0.1518], ["La", 0.464, 0.7037, 0.0234], ["O", 0.1195, 0.2606, 0.9012], ["O", 0.9229, 0.3662, 0.5362], ["N", 0.1315, 0.0993, 0.1069], ["Ti", 0.0139, 0.2157, 0.7933], ["O", 0.1117, 0.3497, 0.4248], ["O", 0.9428, 0.7808, 0.7542], ["Ti", 0.327, 0.8577, 0.711], ["O", 0.2437, 0.9887, 0.7757]]}, "run_times": ["r²SCAN and HSE06 on the channel's crystal in our DFT code (4 atoms): 11 s on 16 vCPUs (Intel Xeon).", "melt, quench and vibrations of the glass with PET-MAD, 6 runs (101 atoms): 1,423 to 3,233 s each on 4 vCPUs (AMD EPYC).", "r²SCAN relaxation of the glass in our DFT code, 6 runs (101 atoms): 284 to 689 s each on 16 vCPUs (AMD EPYC, Intel Xeon).", "levels of the glass in our DFT code, once with HSE06 and twice with dielectric-dependent PBE0, 6 runs (101 atoms): 313 to 1,144 s each on 16 vCPUs (AMD EPYC, Intel Xeon).", "melt and quench of the insulator on the channel with PET-MAD, 10 runs (282 atoms): 1,027 to 2,028 s each on 16 vCPUs (AMD EPYC).", "r²SCAN relaxation of the stack in our DFT code, 10 runs (372 atoms): 540 to 810 s each on 16 vCPUs (AMD EPYC, Intel Xeon)."]}